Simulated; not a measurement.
{"property": "XPS core-level shifts at a defect", "host": "zinc-blende ZnS", "formula": "ZnS", "space_group": "F-43m", "defect": "a vacancy of Zn next to an interstitial H", "symbol": "v_Zn–H_i(-1)", "charge": -1, "series": ["Core-level shifts of the host's atoms around an interstitial guest next to a vacancy of Zn in zinc-blende ZnS"], "method": "Every value is calculated by DFT, and not measured, in the plane-wave PAW program VASP 6.6.1. The cell has 216 sites, on a lattice from r²SCAN in our DFT code, with one mean-value k-point, a cutoff of 320 eV, a finer grid for the density than usual and the PAW files H, S_GW and Zn. The start is the lowest state of this charge in an earlier search of many sites, shapes and spins, in r²SCAN and HSE06. Its relaxation is in the meta-GGA r²SCAN, as a closed shell. That state's bonds, charges and core levels are used to choose at most three atoms, within 5.5 Å of the defect. On that structure, r²SCAN, the screened hybrid HSE06 and the GGA PBEsol give each one's binding energy as the difference of two total energies (ΔSCF), without and with a whole core hole. Its electron leaves the cell, the valence electrons relax, and the atoms and the other core electrons are held. The hole has no spin, and there is no spin–orbit coupling. Such an energy holds a constant of the PAW file, so only its shift is given, from a reference in the same supercell. Our own code aligns each cell with the perfect one by its far atoms' core levels, and takes out the potential of a charged defect's images, as Kumagai and Oba's point charges (Phys. Rev. B 89, 195205) in the crystal's calculated static permittivity. Bader charges are from critic2, with the smooth valence density summed in the whole density's basins, so they can differ from all-electron ones. The warm-ups start from neutral atoms' density, which in a charged cell draws a harmless warning from VASP's mixer (BRMIX).", "definitions": "A positive shift is to a higher binding energy. It's that between two peaks of one sample, with one Fermi level, in the limit of few defects. A defect that moves the Fermi level also moves all the peaks together, which isn't counted. A charged defect's own potential is counted, with no screening by free carriers or by a nearby defect of the other sign. The initial-state part is from the Kohn–Sham core level in the ground state, and the screening part is the rest, which is negative where the electrons screen the hole better than at the reference. The final state is the one that an SCF with a closed shell reached, and there are no satellites, widths or intensities. Few atoms lie beside a dilute defect, so a shift doesn't show that its peak could be seen. A small v is a vacancy.", "lab_check": "This method missed its lab check, whose mark was a mean miss of 25%. On 36 shifts of a host's atom with one or two known bonds changed, r²SCAN's mean miss was 0.63 eV, or 56% of the measured shifts' mean size (59% in HSE06 and 52% in PBEsol). Of the 34 that were measured at 0.3 eV or more, it gave 33 the right sign and 1 almost no shift, but it gave the smaller shift of Si–H in silicon the wrong sign. All are lines of O, C, Si, Ge or As, so no metal's line was checked, and none was measured at a lone defect in a bulk crystal. They are of the same bond at a surface, at an interface or in a film, where its strain, screening and charge differ. Our shift was too large in 13 of the 14 where our defect was charged (mostly O–H), and too small in 15 of the 22 where it was neutral. On 6 shifts between two forms of a guest, mostly in heavily doped or implanted samples, r²SCAN's mean miss was 2.55 eV (89%), with every sign right. Most of that miss is from two shifts in SiO₂ between forms of opposite charge, which it made about 2.5 times too large.", "known_error": "In our tests in r²SCAN, a cell about twice as large moved 35 shifts at 16 charged defects by a mean 0.02 eV (1.5% of their mean size) and at most 0.08, and 12 shifts at 6 neutral ones by a mean 0.04 eV (6%) and at most 0.15, at a deep defect in silicon. A cutoff of 600 eV with harder PAW files for the light elements moved 20 shifts by a mean 0.01 eV (0.7%). Like atoms' core levels in the perfect cells differ by up to 0.04 eV, and mostly by under 0.01, so a shift of under 0.1 eV means little. Searching 61 defects again, with three times the random moves, found a lower state at 7 of their 183 stable charges (4%).", "notes": ["In r²SCAN 0.08 electrons lie in Bader basins with no nucleus, in the vacancy or in bonds, and no atom's charge counts them.", "H has no core level.", "In our tests on a few gas molecules, the frozen core of this PAW file for S made S 2p shifts about 6% larger than all-electron ΔSCF's in PySCF."], "lines": [{"line": "S 2p", "atom": "S2", "which": "an S that is bonded to H, and is on or near a site of its own, 1.4 Å from the nearest part of the defect", "neighbours_in_r²SCAN": "1 H at 1.36 Å and 3 Zn at 2.38 to 2.39 Å", "Bader_charge_in_r²SCAN_e": -0.49, "against": "the line of S in the perfect crystal", "shift_eV": {"r²SCAN": 0.76, "HSE06": 0.79, "PBEsol": 0.64}, "agreement_between_methods": "The three methods agree on the sign. They span 0.15 eV, or 21% of their mean size.", "parts_in_r²SCAN_eV": {"initial_state": 0.48, "screening": 0.28}, "alignment_and_images_included_in_r²SCAN_eV": -0.3, "reference_sites_in_r²SCAN": [{"neighbours": "4 Zn at 2.33 Å", "Bader_charge_e": -0.94}]}, {"line": "S 2p", "atom": "S5", "which": "of the S at and around the defect, the one with the largest initial-state shift, which is on or near a site of its own, 2.2 Å from the nearest part of the defect", "neighbours_in_r²SCAN": "3 Zn at 2.26 to 2.27 Å", "Bader_charge_in_r²SCAN_e": -0.91, "against": "the line of S in the perfect crystal", "shift_eV": {"r²SCAN": -1.15, "HSE06": -1.19, "PBEsol": -1.08}, "agreement_between_methods": "The three methods agree on the sign. They span 0.11 eV, or 10% of their mean size.", "parts_in_r²SCAN_eV": {"initial_state": -1.19, "screening": 0.04}, "alignment_and_images_included_in_r²SCAN_eV": -0.3, "reference_sites_in_r²SCAN": [{"neighbours": "4 Zn at 2.33 Å", "Bader_charge_e": -0.94}]}, {"line": "Zn 2p", "atom": "Zn10", "which": "of the Zn at and around the defect, the one with the largest initial-state shift, which is on or near a site of its own, 3.7 Å from the nearest part of the defect", "neighbours_in_r²SCAN": "4 S at 2.27 to 2.38 Å", "Bader_charge_in_r²SCAN_e": 0.93, "against": "the line of Zn in the perfect crystal", "shift_eV": {"r²SCAN": -0.58, "HSE06": -0.59, "PBEsol": -0.55}, "agreement_between_methods": "The three methods agree on the sign. They span 0.04 eV, or 7% of their mean size.", "parts_in_r²SCAN_eV": {"initial_state": -0.59, "screening": 0.01}, "alignment_and_images_included_in_r²SCAN_eV": -0.29, "reference_sites_in_r²SCAN": [{"neighbours": "4 S at 2.33 Å", "Bader_charge_e": 0.94}]}], "structure_in_r²SCAN": {"shape": "One H lies between the sites, with 1 S at 1.36 Å. A 4-fold site of Zn is empty, 1.10 Å from the H.", "largest_force_eV_per_Å": 0.02, "triplet_above_the_closed_shell_at_this_structure_and_k_point_eV": 3.08, "nearest_and_most_shifted_atoms": {"columns": "atom, x, y and z (Å from the defect's middle), Bader charge (e), and initial-state shift (eV; S 2p and Zn 2p) from its own site in the perfect crystal, or for one of the defect's own atoms from its reference", "rows": ["H1 0.318 0.318 0.320 +0.14 –", "S2 1.106 1.105 1.106 -0.49 +0.48", "S3 -1.591 -1.592 0.986 -0.91 -1.19", "S4 -1.593 0.989 -1.596 -0.91 -1.19", "S5 0.991 -1.595 -1.595 -0.91 -1.19", "Zn6 -0.401 2.412 2.412 +0.94 -0.13", "Zn7 2.411 2.411 -0.402 +0.94 -0.13", "Zn8 2.416 -0.401 2.412 +0.94 -0.13", "Zn9 -2.933 -2.933 -0.270 +0.93 -0.59", "Zn10 -0.266 -2.935 -2.936 +0.93 -0.59", "Zn11 -2.934 -0.268 -2.936 +0.93 -0.59", "Zn12 -2.979 -0.387 2.310 +0.93 -0.55", "Zn13 -0.387 -2.978 2.313 +0.93 -0.55", "Zn14 -2.979 2.314 -0.392 +0.93 -0.55", "Zn15 2.315 -0.388 -2.981 +0.93 -0.55", "Zn16 -0.386 2.314 -2.982 +0.93 -0.55", "Zn17 2.316 -2.980 -0.387 +0.93 -0.55"]}, "primitive_cell_Å": ["2.6951 -2.6951 0.0000", "-2.6951 0.0000 -2.6951", "2.6951 2.6951 0.0000"], "supercell_matrix": [[-3, 0, 3], [-3, 0, -3], [-3, -6, -3]], "nearest_image_Å": 16.2}, "run_times": ["r²SCAN relaxation in VASP, with core levels and a triplet's single point (216 atoms): 3,244 s on 16 vCPUs (AMD EPYC).", "r²SCAN relaxation of the perfect cell in VASP, with core levels (216 atoms): 794 s on 16 vCPUs (Intel Xeon).", "r²SCAN single point in VASP, and its Bader charges in critic2, 2 runs (216 atoms): 1,034 to 1,267 s each on 16 vCPUs (AMD EPYC, Intel Xeon).", "r²SCAN single points without a core hole and with each, in VASP, from a semilocal warm-up, 3 runs (216 atoms): 1,336 to 2,911 s each on 16 vCPUs (AMD EPYC).", "HSE06 single point without a core hole, in VASP, from a semilocal warm-up, 2 runs (216 atoms): 3,442 to 6,490 s each on 16 vCPUs (AMD EPYC).", "HSE06 single point with a core hole, in VASP, from a semilocal warm-up, 5 runs (216 atoms): 3,666 to 6,828 s each on 16 vCPUs (AMD EPYC, Intel Xeon).", "PBEsol single points without a core hole and with each, in VASP, from a semilocal warm-up, 3 runs (216 atoms): 1,178 to 2,806 s each on 16 vCPUs (AMD EPYC, Intel Xeon).", "PBEsol single point without a core hole, in VASP, from a semilocal warm-up (216 atoms): 475 s on 16 vCPUs (AMD EPYC)."]}